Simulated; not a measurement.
{"material": "GaAs₀.₈₁₂₅Sb₀.₁₈₇₅/ZnS₀.₂₅Se₀.₄₃₇₅Te₀.₃₁₂₅ on GaAs(110)", "family": "junctions between semiconductors of different families", "design": {"substrate": "GaAs", "face": "110", "first": "GaAs0.8125Sb0.1875", "second": "ZnS0.25Se0.4375Te0.3125"}, "junction": "GaAs₀.₈₁₂₅Sb₀.₁₈₇₅/ZnS₀.₂₅Se₀.₄₃₇₅Te₀.₃₁₂₅ on GaAs(110)", "substrate": "GaAs", "face": "110", "method": "VASP. Each layer is strained to the substrate's lattice and relaxed in r²SCAN+rVV10. Its band edges are HSE06's, plus the shift that spin–orbit coupling gives the valence edge in r²SCAN. A superlattice of the two, relaxed in r²SCAN, lines them up. An alloy's conduction edge is the centre of its lowest unfolded valley. Its valence edge comes from the centre of its cell's three top levels, split again by the standard three-band formula, with its parents' calculated splitting under this strain and the cell's own strength of spin–orbit coupling.", "check_against_measurements": {"summary": "Against 14 measured junctions between families, the barrier for holes missed by 0.38 eV on average and by up to 0.75. Ten have germanium or its tin alloy as one side, six of them from one laboratory, and all ten steps came out too large in size. Only two join a III–V to a II–VI, and both came out about 0.2 eV too small. The other two, with silicon and copper chloride, came out 0.6 eV too small, and silicon-rich layers were left out of these rules after that was seen. Ten were measured on (001), where the offset depends on the interface's make-up, and all were calculated on (110). Barriers for electrons missed by 0.34 on average, their changes were no better than predicting none, and the gaps weren't scored.", "properties": {"barrier for holes": {"bar": "missed, with values 0.38 eV off on average against a bar of 0.34, though its error in a change is 0.17 where predicting no change has 0.49", "least_change_taken_as_resolved": "0.65 eV"}}, "failed": {"barrier for electrons": "an error in a change of 0.34 eV, against a bar of 0.17 and 0.33 for predicting no change"}}, "limits": "The atoms are at rest and the interfaces abrupt. Each layer is taken as coherent and uniform, whether or not it could be grown so. This method's gaps are mostly too small, by up to about 0.3 eV in cubic III–V compounds, 0.5 in cubic II–VI ones and 0.9 in ZnO, so it can close a narrow gap that is really open. Real interfaces between families mix and dope each other, which is left out. Against the centre of the top levels in cells of 256 atoms, in r²SCAN without spin–orbit coupling, an alloy's valence edge was mostly within 0.04 eV, but up to 0.12 too low in alloys of very unlike anions, whose highest, partly localised level lay up to 0.18 above it. The small cell also mixes the valleys, so the conduction edge can lie 0.3 eV above the cell's lowest level, and is then uncertain by about 0.1.", "definition": "A barrier is the step in energy that a carrier meets in passing from the first layer into the second, as the mean of the superlattice's two interfaces. For electrons it is the second layer's conduction edge less the first's, and for holes the first layer's valence edge less the second's.", "barriers_eV": {"HSE06": {"electrons": 0.068, "holes": 0.84}, "HSE06 with spin–orbit coupling": {"electrons": 0.068, "holes": 0.794}}, "alignment_as_calculated": "of type I, with both carriers in the first layer, though its smaller barrier is near enough to zero for the method's error to change the type", "first_layer": {"material": "GaAs0.8125Sb0.1875", "cell": "one special quasirandom structure of 32 atoms", "unstrained_a_by_Vegards_law_A": 5.737, "mean_strain_in_plane_percent": -1.5, "strain_along_growth_axis_percent": 0.95, "mean_tensile_stress_in_plane_GPa": -2.4, "mean_bond_lengths_A": {"Ga–As": 2.444, "Ga–Sb": 2.577}, "band_gap_eV": {"HSE06": 1.161, "HSE06 with spin–orbit coupling": 1.042}, "HSE06_valleys_above_conduction_edge_eV": {"Γ": [0.0], "L": [0.41, 0.41, 0.16, 0.16], "Δ": [0.58, 0.58, 0.37], "X": [0.66, 0.66, 0.4]}, "splitting_of_top_two_valence_bands_from_its_parents_under_this_strain_eV": 0.105, "small_cells_own_highest_level_above_the_valence_edge_eV": 0.067, "structure_before_relaxing": {"cell_A": [[7.992, 0.0, 0.0], [0.0, 11.302, 0.0], [0.0, 0.0, 8.187]], "symbols": ["Ga", "As", "Ga", "As", "Ga", "As", "Ga", "As", "Ga", "As", "Ga", "As", "Ga", "As", "Ga", "Sb", "Ga", "As", "Ga", "As", "Ga", "As", "Ga", "Sb", "Ga", "As", "Ga", "As", "Ga", "As", "Ga", "Sb"], "positions_A": [[0.0, 0.0, 1.023], [0.0, 1.413, 3.07], [1.998, 2.826, 3.07], [1.998, 4.238, 1.023], [0.0, 0.0, 5.117], [0.0, 1.413, 7.164], [1.998, 2.826, 7.164], [1.998, 4.238, 5.117], [0.0, 5.651, 1.023], [0.0, 7.064, 3.07], [1.998, 8.476, 3.07], [1.998, 9.889, 1.023], [0.0, 5.651, 5.117], [0.0, 7.064, 7.164], [1.998, 8.476, 7.164], [1.998, 9.889, 5.117], [3.996, 0.0, 1.023], [3.996, 1.413, 3.07], [5.994, 2.826, 3.07], [5.994, 4.238, 1.023], [3.996, 0.0, 5.117], [3.996, 1.413, 7.164], [5.994, 2.826, 7.164], [5.994, 4.238, 5.117], [3.996, 5.651, 1.023], [3.996, 7.064, 3.07], [5.994, 8.476, 3.07], [5.994, 9.889, 1.023], [3.996, 5.651, 5.117], [3.996, 7.064, 7.164], [5.994, 8.476, 7.164], [5.994, 9.889, 5.117]]}, "structure_after_relaxing": {"cell_A": [[7.992, 0.0, 0.0], [0.0, 11.302, 0.0], [0.0, 0.0, 8.191]], "symbols": ["Ga", "As", "Ga", "As", "Ga", "As", "Ga", "As", "Ga", "As", "Ga", "As", "Ga", "As", "Ga", "Sb", "Ga", "As", "Ga", "As", "Ga", "As", "Ga", "Sb", "Ga", "As", "Ga", "As", "Ga", "As", "Ga", "Sb"], "positions_A": [[0.012, -0.02, 1.024], [0.015, 1.429, 3.021], [1.998, 2.86, 3.051], [1.998, 4.226, 1.024], [-0.002, 0.172, 5.119], [0.015, 1.429, 7.218], [1.998, 2.86, 7.187], [1.998, 4.229, 5.119], [0.007, 5.614, 1.024], [0.017, 7.027, 3.025], [1.998, 8.437, 2.965], [1.998, 9.88, 1.024], [0.087, 5.73, 5.119], [0.017, 7.027, 7.213], [1.998, 8.437, 7.274], [1.998, 9.881, 5.119], [3.984, -0.02, 1.024], [3.981, 1.429, 3.021], [5.994, 2.789, 2.964], [5.994, 4.234, 1.024], [3.998, 0.172, 5.119], [3.981, 1.429, 7.218], [5.994, 2.789, 7.274], [5.994, 4.224, 5.119], [3.989, 5.614, 1.024], [3.979, 7.027, 3.025], [5.994, 8.41, 2.981], [5.994, 9.872, 1.024], [3.909, 5.73, 5.119], [3.979, 7.027, 7.213], [5.994, 8.41, 7.257], [5.994, 9.877, 5.119]]}}, "second_layer": {"material": "ZnS0.25Se0.4375Te0.3125", "cell": "one special quasirandom structure of 32 atoms", "unstrained_a_by_Vegards_law_A": 5.716, "mean_strain_in_plane_percent": -1.14, "strain_along_growth_axis_percent": 0.95, "mean_tensile_stress_in_plane_GPa": -1.4, "mean_bond_lengths_A": {"Zn–S": 2.359, "Zn–Se": 2.45, "Zn–Te": 2.58}, "band_gap_eV": {"HSE06": 2.069, "HSE06 with spin–orbit coupling": 1.904}, "HSE06_valleys_above_conduction_edge_eV": {"Γ": [0.0], "L": [1.19, 1.18, 1.01, 1.0], "X": [1.24, 1.24, 1.12], "Δ": [1.34, 1.34, 1.21]}, "splitting_of_top_two_valence_bands_from_its_parents_under_this_strain_eV": 0.076, "small_cells_own_highest_level_above_the_valence_edge_eV": 0.055, "structure_before_relaxing": {"cell_A": [[7.992, 0.0, 0.0], [0.0, 11.302, 0.0], [0.0, 0.0, 8.139]], "symbols": ["Zn", "Se", "Zn", "S", "Zn", "Se", "Zn", "Te", "Zn", "Te", "Zn", "S", "Zn", "Se", "Zn", "S", "Zn", "S", "Zn", "Se", "Zn", "Se", "Zn", "Se", "Zn", "Te", "Zn", "Se", "Zn", "Te", "Zn", "Te"], "positions_A": [[0.0, 0.0, 1.017], [0.0, 1.413, 3.052], [1.998, 2.826, 3.052], [1.998, 4.238, 1.017], [0.0, 0.0, 5.087], [0.0, 1.413, 7.122], [1.998, 2.826, 7.122], [1.998, 4.238, 5.087], [0.0, 5.651, 1.017], [0.0, 7.064, 3.052], [1.998, 8.476, 3.052], [1.998, 9.889, 1.017], [0.0, 5.651, 5.087], [0.0, 7.064, 7.122], [1.998, 8.476, 7.122], [1.998, 9.889, 5.087], [3.996, 0.0, 1.017], [3.996, 1.413, 3.052], [5.994, 2.826, 3.052], [5.994, 4.238, 1.017], [3.996, 0.0, 5.087], [3.996, 1.413, 7.122], [5.994, 2.826, 7.122], [5.994, 4.238, 5.087], [3.996, 5.651, 1.017], [3.996, 7.064, 3.052], [5.994, 8.476, 3.052], [5.994, 9.889, 1.017], [3.996, 5.651, 5.087], [3.996, 7.064, 7.122], [5.994, 8.476, 7.122], [5.994, 9.889, 5.087]]}, "structure_after_relaxing": {"cell_A": [[7.992, 0.0, 0.0], [0.0, 11.302, 0.0], [0.0, 0.0, 8.16]], "symbols": ["Zn", "Se", "Zn", "S", "Zn", "Se", "Zn", "Te", "Zn", "Te", "Zn", "S", "Zn", "Se", "Zn", "S", "Zn", "S", "Zn", "Se", "Zn", "Se", "Zn", "Se", "Zn", "Te", "Zn", "Se", "Zn", "Te", "Zn", "Te"], "positions_A": [[0.073, -0.005, 1.024], [0.022, 1.395, 3.017], [2.048, 2.746, 2.903], [1.986, 4.121, 1.018], [0.151, 0.109, 5.093], [0.026, 1.386, 7.179], [2.008, 2.776, 7.296], [1.99, 4.131, 5.101], [0.08, 5.5, 0.95], [0.033, 7.063, 3.023], [1.983, 8.765, 3.076], [1.994, 9.969, 1.02], [-0.088, 5.663, 5.194], [0.049, 7.072, 7.195], [1.933, 8.697, 7.141], [1.994, 9.992, 5.109], [3.92, 0.022, 1.072], [3.961, 1.382, 3.016], [5.931, 2.714, 3.043], [5.998, 4.13, 1.018], [3.847, 0.125, 5.037], [3.968, 1.366, 7.175], [5.982, 2.747, 7.153], [6.01, 4.106, 5.102], [3.911, 5.43, 1.017], [3.954, 7.074, 3.015], [5.996, 8.594, 2.926], [5.996, 10.014, 0.996], [4.098, 5.591, 5.102], [3.964, 7.074, 7.187], [6.086, 8.508, 7.258], [5.997, 9.973, 5.107]]}}, "superlattice_before_relaxing": {"cell_A": [[7.992, 0.0, 0.0], [0.0, 11.302, 0.0], [0.0, 0.0, 32.702]], "symbols": ["Ga", "As", "Ga", "As", "Ga", "As", "Ga", "As", "Ga", "As", "Ga", "As", "Ga", "As", "Ga", "Sb", "Ga", "As", "Ga", "As", "Ga", "As", "Ga", "Sb", "Ga", "As", "Ga", "As", "Ga", "As", "Ga", "Sb", "Ga", "As", "Ga", "As", "Ga", "As", "Ga", "As", "Ga", "As", "Ga", "As", "Ga", "As", "Ga", "Sb", "Ga", "As", "Ga", "As", "Ga", "As", "Ga", "Sb", "Ga", "As", "Ga", "As", "Ga", "As", "Ga", "Sb", "Zn", "Se", "Zn", "S", "Zn", "Se", "Zn", "Te", "Zn", "Te", "Zn", "S", "Zn", "Se", "Zn", "S", "Zn", "S", "Zn", "Se", "Zn", "Se", "Zn", "Se", "Zn", "Te", "Zn", "Se", "Zn", "Te", "Zn", "Te", "Zn", "Se", "Zn", "S", "Zn", "Se", "Zn", "Te", "Zn", "Te", "Zn", "S", "Zn", "Se", "Zn", "S", "Zn", "S", "Zn", "Se", "Zn", "Se", "Zn", "Se", "Zn", "Te", "Zn", "Se", "Zn", "Te", "Zn", "Te"], "positions_A": [[0.012, 11.282, 1.024], [0.015, 1.429, 3.021], [1.998, 2.86, 3.051], [1.998, 4.226, 1.024], [7.99, 0.172, 5.119], [0.015, 1.429, 7.218], [1.998, 2.86, 7.187], [1.998, 4.229, 5.119], [0.007, 5.614, 1.024], [0.017, 7.027, 3.025], [1.998, 8.437, 2.965], [1.998, 9.88, 1.024], [0.087, 5.73, 5.119], [0.017, 7.027, 7.213], [1.998, 8.437, 7.274], [1.998, 9.881, 5.119], [3.984, 11.282, 1.024], [3.981, 1.429, 3.021], [5.994, 2.789, 2.964], [5.994, 4.234, 1.024], [3.998, 0.172, 5.119], [3.981, 1.429, 7.218], [5.994, 2.789, 7.274], [5.994, 4.224, 5.119], [3.989, 5.614, 1.024], [3.979, 7.027, 3.025], [5.994, 8.41, 2.981], [5.994, 9.872, 1.024], [3.909, 5.73, 5.119], [3.979, 7.027, 7.213], [5.994, 8.41, 7.257], [5.994, 9.877, 5.119], [0.012, 11.282, 9.214], [0.015, 1.429, 11.211], [1.998, 2.86, 11.242], [1.998, 4.226, 9.214], [7.99, 0.172, 13.31], [0.015, 1.429, 15.408], [1.998, 2.86, 15.378], [1.998, 4.229, 13.31], [0.007, 5.614, 9.214], [0.017, 7.027, 11.216], [1.998, 8.437, 11.155], [1.998, 9.88, 9.214], [0.087, 5.73, 13.31], [0.017, 7.027, 15.404], [1.998, 8.437, 15.464], [1.998, 9.881, 13.31], [3.984, 11.282, 9.214], [3.981, 1.429, 11.211], [5.994, 2.789, 11.155], [5.994, 4.234, 9.214], [3.998, 0.172, 13.31], [3.981, 1.429, 15.408], [5.994, 2.789, 15.465], [5.994, 4.224, 13.31], [3.989, 5.614, 9.214], [3.979, 7.027, 11.216], [5.994, 8.41, 11.172], [5.994, 9.872, 9.214], [3.909, 5.73, 13.31], [3.979, 7.027, 15.404], [5.994, 8.41, 15.448], [5.994, 9.877, 13.31], [0.073, 11.297, 17.405], [0.022, 1.395, 19.399], [2.048, 2.746, 19.285], [1.986, 4.121, 17.4], [0.151, 0.109, 21.474], [0.026, 1.386, 23.56], [2.008, 2.776, 23.678], [1.99, 4.131, 21.482], [0.08, 5.5, 17.331], [0.033, 7.063, 19.405], [1.983, 8.765, 19.457], [1.994, 9.969, 17.401], [7.904, 5.663, 21.575], [0.049, 7.072, 23.576], [1.933, 8.697, 23.522], [1.994, 9.992, 21.49], [3.92, 0.022, 17.453], [3.961, 1.382, 19.397], [5.931, 2.714, 19.424], [5.998, 4.13, 17.399], [3.847, 0.125, 21.418], [3.968, 1.366, 23.556], [5.982, 2.747, 23.535], [6.01, 4.106, 21.483], [3.911, 5.43, 17.399], [3.954, 7.074, 19.396], [5.996, 8.594, 19.307], [5.996, 10.014, 17.377], [4.098, 5.591, 21.484], [3.964, 7.074, 23.569], [6.086, 8.508, 23.64], [5.997, 9.973, 21.488], [0.073, 11.297, 25.565], [0.022, 1.395, 27.559], [2.048, 2.746, 27.445], [1.986, 4.121, 25.56], [0.151, 0.109, 29.634], [0.026, 1.386, 31.721], [2.008, 2.776, 31.838], [1.99, 4.131, 29.643], [0.08, 5.5, 25.492], [0.033, 7.063, 27.565], [1.983, 8.765, 27.617], [1.994, 9.969, 25.562], [7.904, 5.663, 29.736], [0.049, 7.072, 31.736], [1.933, 8.697, 31.683], [1.994, 9.992, 29.651], [3.92, 0.022, 25.613], [3.961, 1.382, 27.557], [5.931, 2.714, 27.585], [5.998, 4.13, 25.559], [3.847, 0.125, 29.579], [3.968, 1.366, 31.717], [5.982, 2.747, 31.695], [6.01, 4.106, 29.644], [3.911, 5.43, 25.559], [3.954, 7.074, 27.556], [5.996, 8.594, 27.468], [5.996, 10.014, 25.538], [4.098, 5.591, 29.644], [3.964, 7.074, 31.729], [6.086, 8.508, 31.8], [5.997, 9.973, 29.649]]}, "superlattice_after_relaxing": {"cell_A": [[7.992, 0.0, 0.0], [0.0, 11.302, 0.0], [0.0, 0.0, 32.702]], "symbols": ["Ga", "As", "Ga", "As", "Ga", "As", "Ga", "As", "Ga", "As", "Ga", "As", "Ga", "As", "Ga", "Sb", "Ga", "As", "Ga", "As", "Ga", "As", "Ga", "Sb", "Ga", "As", "Ga", "As", "Ga", "As", "Ga", "Sb", "Ga", "As", "Ga", "As", "Ga", "As", "Ga", "As", "Ga", "As", "Ga", "As", "Ga", "As", "Ga", "Sb", "Ga", "As", "Ga", "As", "Ga", "As", "Ga", "Sb", "Ga", "As", "Ga", "As", "Ga", "As", "Ga", "Sb", "Zn", "Se", "Zn", "S", "Zn", "Se", "Zn", "Te", "Zn", "Te", "Zn", "S", "Zn", "Se", "Zn", "S", "Zn", "S", "Zn", "Se", "Zn", "Se", "Zn", "Se", "Zn", "Te", "Zn", "Se", "Zn", "Te", "Zn", "Te", "Zn", "Se", "Zn", "S", "Zn", "Se", "Zn", "Te", "Zn", "Te", "Zn", "S", "Zn", "Se", "Zn", "S", "Zn", "S", "Zn", "Se", "Zn", "Se", "Zn", "Se", "Zn", "Te", "Zn", "Se", "Zn", "Te", "Zn", "Te"], "positions_A": [[0.016, 11.313, 1.167], [0.022, 1.524, 3.083], [1.996, 2.957, 3.12], [1.988, 4.246, 1.076], [7.995, 0.232, 5.151], [0.021, 1.503, 7.233], [2.002, 2.932, 7.219], [2.005, 4.316, 5.175], [0.005, 5.637, 1.094], [0.017, 7.106, 3.038], [1.999, 8.514, 2.895], [1.98, 9.925, 0.916], [0.088, 5.806, 5.135], [0.019, 7.108, 7.223], [2.001, 8.521, 7.277], [2.004, 9.941, 5.09], [3.985, 11.277, 1.11], [3.98, 1.52, 3.028], [6.002, 2.877, 2.939], [6.005, 4.247, 0.94], [3.999, 0.246, 5.119], [3.982, 1.5, 7.222], [5.996, 2.86, 7.277], [5.992, 4.299, 5.116], [3.994, 5.577, 1.196], [3.981, 7.107, 3.08], [5.997, 8.49, 3.007], [6.015, 9.938, 1.062], [3.914, 5.817, 5.168], [3.984, 7.112, 7.245], [5.997, 8.493, 7.287], [5.993, 9.948, 5.149], [0.017, 11.366, 9.226], [0.015, 1.503, 11.219], [2.001, 2.926, 11.259], [2.001, 4.298, 9.239], [7.996, 0.243, 13.304], [0.043, 1.465, 15.398], [2.002, 2.892, 15.29], [2.001, 4.333, 13.295], [0.008, 5.685, 9.216], [0.014, 7.11, 11.206], [2.0, 8.512, 11.189], [2.001, 9.96, 9.236], [0.095, 5.84, 13.303], [0.041, 7.031, 15.447], [2.001, 8.474, 15.543], [1.997, 9.941, 13.377], [3.986, 11.367, 9.227], [3.987, 1.498, 11.234], [5.996, 2.872, 11.196], [5.997, 4.299, 9.23], [3.996, 0.236, 13.331], [3.956, 1.463, 15.432], [5.994, 2.761, 15.439], [5.997, 4.322, 13.358], [3.994, 5.683, 9.223], [3.988, 7.113, 11.2], [5.997, 8.501, 11.182], [5.998, 9.962, 9.232], [3.908, 5.837, 13.283], [3.957, 7.037, 15.409], [5.994, 8.367, 15.407], [5.999, 9.939, 13.336], [0.09, 11.255, 17.285], [0.014, 1.294, 19.354], [2.038, 2.657, 19.215], [2.006, 4.09, 17.328], [0.148, 0.048, 21.46], [0.021, 1.32, 23.55], [2.004, 2.713, 23.645], [1.982, 4.047, 21.426], [0.08, 5.462, 17.286], [0.034, 6.991, 19.406], [1.986, 8.681, 19.516], [2.009, 9.89, 17.476], [7.902, 5.589, 21.57], [0.046, 6.995, 23.571], [1.932, 8.612, 23.513], [1.99, 9.929, 21.513], [3.906, 0.016, 17.383], [3.951, 1.295, 19.397], [5.918, 2.612, 19.451], [5.981, 4.114, 17.489], [3.847, 0.055, 21.422], [3.966, 1.302, 23.55], [5.977, 2.682, 23.53], [6.007, 4.032, 21.482], [3.916, 5.472, 17.231], [3.955, 7.004, 19.341], [6.0, 8.528, 19.28], [5.983, 9.931, 17.319], [4.09, 5.512, 21.431], [3.96, 6.986, 23.537], [6.079, 8.428, 23.611], [5.997, 9.905, 21.462], [0.067, 11.223, 25.554], [0.018, 1.324, 27.55], [2.04, 2.681, 27.425], [1.985, 4.055, 25.537], [0.144, 0.052, 29.646], [0.003, 1.341, 31.762], [2.01, 2.736, 31.919], [1.986, 4.02, 29.655], [0.079, 5.434, 25.492], [0.035, 6.982, 27.579], [1.98, 8.692, 27.563], [1.991, 9.899, 25.529], [7.901, 5.553, 29.744], [0.019, 7.032, 31.708], [1.915, 8.648, 31.558], [1.992, 9.946, 29.561], [3.921, -0.054, 25.594], [3.956, 1.316, 27.531], [5.926, 2.638, 27.548], [5.997, 4.067, 25.544], [3.853, 0.063, 29.554], [3.99, 1.321, 31.711], [5.98, 2.782, 31.721], [6.006, 4.016, 29.598], [3.911, 5.369, 25.557], [3.948, 6.992, 27.577], [5.994, 8.511, 27.456], [5.992, 9.926, 25.519], [4.091, 5.483, 29.67], [3.982, 7.051, 31.716], [6.09, 8.538, 31.825], [5.997, 9.917, 29.623]]}, "run_times": ["r²SCAN+rVV10 relaxation of a strained layer in VASP, 2 runs (32 atoms): 733 to 2,062 s each on 16 vCPUs (AMD EPYC).", "r²SCAN and HSE06 levels of a strained layer in VASP, 2 runs (32 atoms): 1,790 to 3,494 s each on 16 vCPUs (AMD EPYC, Intel Xeon).", "r²SCAN levels of a strained layer, without and with spin–orbit coupling, in VASP, 2 runs (32 atoms): 639 to 735 s each on 16 vCPUs (AMD EPYC, Intel Xeon).", "r²SCAN relaxation of the superlattice in VASP (128 atoms): 4,028 s on 60 vCPUs (AMD EPYC)."]}